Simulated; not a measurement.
{"formula": "IrP2", "space_group": "P2_1/c", "property": "point defect", "of": {"defect": "As on P's site", "site": ["P", "4e", 0.3422, 0.6183, 0.1298]}, "method": {"name": "r²SCAN supercell at one k-point, searched from several starting structures in PBEsol, corrected for its size, and set against HSE06's band edges", "program": "VASP 6.6.1, with our DFT code for the band edges and the permittivity, and pydefect 0.10.1 for the correction"}, "caution": "Some of these results are doubtful; see the notes after them.", "structure": {"cell": {"a": 5.771, "b": 5.806, "c": 5.87, "beta": 111.32}, "sites": [["Ir", "4e", 0.2278, 0.0011, 0.2085], ["P", "4e", 0.1654, 0.1235, 0.8119], ["P", "4e", 0.3422, 0.6183, 0.1298]], "relaxed_in": "r²SCAN", "starting_structure": "a calculated one from the Materials Project"}, "values": {"host_band_gap_eV": 1.17, "stable_charges": [0], "transition_levels": [], "formation_energy_with_fermi_level_at_valence_band_top_eV": {"0": 0.14, "-2": 3.44}, "formation_energy_with_fermi_level_in_mid_gap_eV": 0.14, "growth_for_these_energies": {"favours_the_defect": "most", "chemical_potentials_from_elements_at_0_K_eV": {"As": -0.17, "P": -0.5}, "in_equilibrium_with": ["solid IrAsP from Alexandria"]}}, "ground_state": {"method": "r²SCAN", "program": "our DFT code", "energy_above_hull_meV_per_atom": 0, "magnetic_order": "none"}, "notes_on_the_results": {"notes": ["Charges from +2 to −2 were calculated, in a supercell of 72 atoms whose images lie 11.0 Å apart. There, at one mean-value k-point, away from Γ, VASP relaxed 16 defect structures with PBEsol, and then, with r²SCAN, the best at each charge that the defect held. A relaxation stops, often at its first step in the second functional, once it is predicted to gain under 4 meV more in the first or 8 meV in the second, and that gain is counted. One that runs out of steps may have up to 50 meV left. The size correction (after Kumagai and Oba) uses a static permittivity of 20 to 22 by axis. Of two sites it is on the one that is lowest at a charge of 0, by 0.21 eV in PBEsol. Its other charges were started only there, and on another site its levels may differ.", "Aligned by the mean electrostatic potential, HSE06's valence-band top lies 0.28 eV below r²SCAN's, and its conduction-band bottom 0.14 eV above r²SCAN's, whose gap is 0.75 eV with the supercell's settings. These values leave out spin–orbit coupling, which hardly changes the ground state's gap. Unless it is said below, a deep level stays put while those edges move, so its depth changes by that edge's shift.", "The defect is neutral at every Fermi level, with no level in the gap. No negative state was found to be stable in the gap (though the crossing (0/−2) lies only 0.49 eV inside the conduction band).", "At a charge of 0, it has 1 P at 2.29 Å and 3 Ir at 2.47 Å, where P had 1 P at 2.22 Å and 3 Ir at 2.41 Å.", "At a charge of −2, where it isn't stable, the last carriers may be the band's own, which only so small a cell holds near the defect. An electron that might trap itself beside it wasn't sought. Only the nearest neighbours are listed, so longer bonds may be left out.", "The remaining notes are on the crystal's structure and ground state.", "At its size, the gap in r²SCAN is typically 20 to 40% too narrow, by our tests, and can be under half the real one."], "on_the_method": {"known_error": "This sort of defect wasn't checked systematically, but donors' levels deeper than 0.1 eV were 0.4 eV from measured ones on average, and anion vacancies' 0.6 eV; formation energies were 0.5 eV off for Schottky and Frenkel pairs, nearly all in halides, and a like calculation of neutral oxygen vacancies was 0.8 eV off."}}, "run_times": {"this_property": ["Our DFT code, r²SCAN single point (12 atoms, 48 k-points): 7 s on 4 vCPUs (AMD EPYC).", "Our DFT code, HSE06 single point with band energies (12 atoms, 80 k-points, bands at 5 k-points): 1.7 min on 16 vCPUs (AMD EPYC).", "Our DFT code, r²SCAN single point with band energies (12 atoms, 96 k-points, bands at 4 k-points): 13 s on 4 vCPUs (AMD EPYC).", "Our DFT code, r²SCAN DFPT Γ-point phonons, permittivity and Born charges with their ground state (12 atoms, 80 k-points, further k-points of its own for the field's response): 34 s on 16 vCPUs (AMD EPYC).", "pydefect, finite-size charge corrections, 13 runs: 1 to 2 s each on 4 vCPUs (AMD EPYC), summing to 25 s.", "Its runs, timed or not, include those on the perfect crystal, and any on an element, but not those behind its hull of competing phases."]}}